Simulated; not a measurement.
{"formula": "CaLaAlO4", "space_group": "I4mm", "property": "spin–orbit splittings at the band edges", "method": {"name": "r²SCAN with spin–orbit coupling", "program": "dft", "known_error": "In our tests on 11 semiconductors with no atom heavier than tellurium, r²SCAN's split-off energies were typically 5% under the measured ones (in Carrier and Wei, arXiv:cond-mat/0403409), while its gaps are usually too narrow, and its spin splittings have had only one test against measurement (Sakano et al., arXiv:1205.3005)."}, "notes": ["The bands, and so the gap, were made self-consistent with spin–orbit coupling, with no atom moved.", "Coordinates of k are in the reciprocal axes of the conventional cell.", "The remaining notes are on the crystal's structure and ground state.", "The gap in r²SCAN is typically 20 to 30% too narrow, by our tests."], "values": {"r²SCAN_gap_without_the_coupling_eV": 3.45, "r²SCAN_gap_with_the_coupling_eV": 3.45, "valence_top_at": "zone-boundary point k = (0.5, 0.5, 0)", "conduction_bottom_at": "zone-boundary point k = (0, 0, 1)", "valence_spin_splitting_meV": 0, "valence_spin_splitting_coefficient_α_eV_Å": "under 0.05", "conduction_spin_splitting_meV": 0, "conduction_spin_splitting_coefficient_α_eV_Å": "under 0.05"}, "structure": {"cell": {"a": 3.701, "c": 12.346}, "sites": [["Ca", "2a", 0, 0, 0], ["La", "2a", 0, 0, 0.2844], ["Al", "2a", 0, 0, 0.6285], ["O", "2a", 0, 0, 0.4765], ["O", "2a", 0, 0, 0.8103], ["O", "4b", 0, 0.5, 0.1407]], "relaxed_in": "r²SCAN", "starting_structure": "a calculated one, made by putting other elements into a structure from the Materials Project or the Crystallography Open Database and relaxing it with the learned potential PET-OMat"}, "ground_state": {"method": "r²SCAN", "program": "dft", "energy_above_hull_meV_per_atom": 29, "magnetic_order": "none"}, "notes_on_the_results": {"notes": ["Without the coupling, neither edge is a threefold level that lies clear of the other bands, so no split-off energy is given.", "Spins at the valence edge: the band's two branches lie within 1 meV of each other. Near the zone-boundary point k = (0.5, 0.5, 0) they have no splitting that is linear in k, or one with a coefficient under 0.05 eV Å. The fit gives about 0.007, which is too small to be resolved here.", "Spins at the conduction edge: the band's two branches lie within 1 meV of each other. Near the zone-boundary point k = (0, 0, 1) they have no splitting that is linear in k, or one with a coefficient under 0.05 eV Å. The fit gives about 0.015, which is too small to be resolved here."]}, "run_times": {"this_property": ["r²SCAN+SOC single point with band energies (7 atoms, 100 k-points, with a search for the band edges over many further k-points): 16 s on 16 vCPUs (AMD EPYC)."]}}